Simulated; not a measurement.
{"formula": "Y2FeCrO6", "space_group": "P2_1/c", "property": "band gap", "method": {"name": "HSE06, without phonons or spin–orbit coupling", "program": "dft", "known_error": "In our tests on 44 magnetic insulators of 3d metals, HSE06 missed the measured gap, mostly an edge of absorption, by 0.7 eV on average, and was usually too wide."}, "notes": ["The least direct gap is taken within one spin.", "Excitations within a partly filled d shell can absorb light far below this gap.", "Coordinates of k are in the reciprocal axes of the conventional cell.", "The remaining notes are on the crystal's structure and ground state.", "r²SCAN+U can choose the wrong magnetic order, or give one to a crystal that really has none."], "structure": {"cell": {"a": 5.266, "b": 5.569, "c": 9.229, "beta": 124.71}, "sites": [["Y", "4e", 0.2683, 0.0682, 0.7498], ["Fe", "2a", 0, 0, 0], ["Cr", "2d", 0.5, 0, 0.5], ["O", "4e", 0.1419, 0.0392, 0.2523], ["O", "4e", 0.2513, 0.6948, 0.0563], ["O", "4e", 0.3671, 0.1991, 0.057]], "relaxed_in": "r²SCAN+U (U = 2.5 eV on Fe and 1 eV on Cr)", "starting_structure": "a calculated one from the Materials Project"}, "values": {"band_gap_eV": 3.1, "gap_type": "indirect", "valence_top_at": "zone-boundary point k = (0.5, 0.5, −0.5)", "conduction_bottom_at": "Γ", "least_direct_gap_eV": 3.15, "least_direct_gap_at": "zone-boundary point k = (0.5, 0, 0)", "sizes_of_the_largest_moments_within_atomic_spheres_μB": {"Fe": 4.02, "Cr": 2.38}}, "ground_state": {"method": "r²SCAN+U", "program": "dft", "energy_above_hull_meV_per_atom": 6, "band_gap_eV": 1.94, "magnetic_order": "ferrimagnetic"}, "notes_on_the_results": {"notes": ["Both edges belong to the minority spin."]}, "run_times": {"this_property": ["HSE06 single point with band energies (20 atoms, 36 k-points, bands at 9 k-points, spin-polarised): 55 s on 16 vCPUs (AMD EPYC)."]}}